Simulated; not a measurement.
{"formula": "C12H14Cl2N2Zn", "space_group": "C2/c", "property": "electric field gradients and quadrupole couplings", "method": {"name": "r²SCAN+rVV10", "program": "dft", "known_error": "In our tests on 74 crystals, 83 quadrupole couplings of various elements lay typically 10% from the measured ones, and within 25% four times in five, though small ones can be far off."}, "notes": ["The gradients are for atoms at rest. Vzz is the tensor's principal value of largest size. A coupling is the size of eQVzz/h, for the isotope's tabulated quadrupole moment Q (Stone, IAEA, INDC(NDS)-0833, 2021). A site's number counts its element's sites in the structure's order.", "Our tests had no ²H, and no ¹⁴N in a molecule. Where water or a CH₃, NH₃ or NH₄ group turns, a measured coupling is an average, and can be far smaller.", "The remaining notes are on the crystal's structure and ground state.", "In a crystal of molecules, the gap in r²SCAN+rVV10 was typically 35 to 45% narrower than by G₀W₀ in our tests."], "values": {"sites": {"N": {"Vzz_1e21_V_per_m2": -5.1, "asymmetry": 0.51, "isotope": "14N", "quadrupole_coupling_size_MHz": 2.52, "highest_NQR_line_MHz": 2.21}, "H1": {"Vzz_1e21_V_per_m2": 3.17, "asymmetry": 0.09, "isotope": "2H", "quadrupole_coupling_size_MHz": 0.219, "highest_NQR_line_MHz": 0.169}, "H2": {"Vzz_1e21_V_per_m2": 3.25, "asymmetry": 0.11, "isotope": "2H", "quadrupole_coupling_size_MHz": 0.224, "highest_NQR_line_MHz": 0.174}, "H3": {"Vzz_1e21_V_per_m2": 2.84, "asymmetry": 0.08, "isotope": "2H", "quadrupole_coupling_size_MHz": 0.196, "highest_NQR_line_MHz": 0.151}, "H4": {"Vzz_1e21_V_per_m2": 2.86, "asymmetry": 0.08, "isotope": "2H", "quadrupole_coupling_size_MHz": 0.198, "highest_NQR_line_MHz": 0.153}, "H5": {"Vzz_1e21_V_per_m2": 2.88, "asymmetry": 0.06, "isotope": "2H", "quadrupole_coupling_size_MHz": 0.199, "highest_NQR_line_MHz": 0.152}, "H6": {"Vzz_1e21_V_per_m2": 2.88, "asymmetry": 0.06, "isotope": "2H", "quadrupole_coupling_size_MHz": 0.199, "highest_NQR_line_MHz": 0.152}, "H7": {"Vzz_1e21_V_per_m2": 2.86, "asymmetry": 0.06, "isotope": "2H", "quadrupole_coupling_size_MHz": 0.198, "highest_NQR_line_MHz": 0.151}, "Zn": {"Vzz_1e21_V_per_m2": -2.07, "asymmetry": 0.68, "isotope": "67Zn", "quadrupole_coupling_size_MHz": 6.1, "highest_NQR_line_MHz": 1.7}, "C1": {"Vzz_1e21_V_per_m2": -3.07, "asymmetry": 0.15}, "C2": {"Vzz_1e21_V_per_m2": 2.43, "asymmetry": 0.21}, "C3": {"Vzz_1e21_V_per_m2": 2.35, "asymmetry": 0.26}, "C4": {"Vzz_1e21_V_per_m2": 3.01, "asymmetry": 0.13}, "C5": {"Vzz_1e21_V_per_m2": 2.93, "asymmetry": 0.14}, "C6": {"Vzz_1e21_V_per_m2": 2.72, "asymmetry": 0.08}, "Cl": {"Vzz_1e21_V_per_m2": 10.1, "asymmetry": 0.35, "Vzz_axis": "towards a neighbouring Zn", "isotope": "35Cl", "quadrupole_coupling_size_MHz": 20.0, "highest_NQR_line_MHz": 10.2}}}, "structure": {"cell": {"a": 25.267, "b": 4.708, "c": 11.412, "beta": 108.83}, "sites": [["N", "8f", 0.0589, 0.1961, 0.2084], ["H", "8f", 0.0444, 0.2465, 0.1162], ["H", "8f", 0.0629, 0.381, 0.2573], ["H", "8f", 0.086, 0.2013, 0.5727], ["H", "8f", 0.1465, 0.2705, 0.4109], ["H", "8f", 0.175, 0.4704, 0.6291], ["H", "8f", 0.2358, -0.004, 0.967], ["H", "8f", 0.2503, 0.3665, 0.8251], ["Zn", "4e", 0, 0.9587, 0.25], ["C", "8f", 0.1114, 0.0498, 0.2388], ["C", "8f", 0.1191, 0.1577, 0.6588], ["C", "8f", 0.1531, 0.1075, 0.3499], ["C", "8f", 0.1692, 0.3068, 0.6907], ["C", "8f", 0.2031, 0.0426, 0.8808], ["C", "8f", 0.2113, 0.2499, 0.8016], ["Cl", "8f", 0.0433, 0.3234, 0.912]], "relaxed_in": "r²SCAN+rVV10", "starting_structure": "a measured one from the Crystallography Open Database"}, "ground_state": {"method": "r²SCAN+rVV10", "program": "dft", "energy_above_hull_meV_per_atom": 134, "magnetic_order": "none"}, "notes_on_the_results": {"notes": ["By Löwdin's projections, Cl's p orbital along the axis of Vzz holds 1.82 electrons, and the two across it 1.94 each on average. These counts move charge from anions to cations, so they compare only between sites with like neighbours, and to about 0.03 electron. In our tests an imbalance of under 0.2 electron followed the gradient poorly.", "The remaining notes are on the crystal's structure and ground state.", "Its volume ends 6% smaller than in the measured structure from which it began. The calculation leaves out thermal and zero-point expansion."]}, "run_times": {"this_property": ["r²SCAN+rVV10 single point with electric field gradients (62 atoms, 64 k-points): 21 s on 16 vCPUs (AMD EPYC).", "r²SCAN+rVV10 single point (62 atoms, 64 k-points): 34 s on 16 vCPUs (AMD EPYC).", "Together these used 15 vCPU-minutes."]}}